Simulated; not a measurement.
{"formula": "Y2RhGeSi", "space_group": "C2/m", "property": "magnetic ground state among collinear orders", "method": {"name": "r²SCAN", "program": "dft", "known_error": "On metals with no moment on V to Ni or in an f shell in our tests, it told rightly whether a magnet has a net moment or is an antiferromagnet in 4 of 7, gave moments to 7 of 18 that have no magnetic order, and made weak magnets' moments several times too large. Its competing phases and elements may have used any of our builds. Put on one zero, their energies agreed within 0.13 meV per atom in nine of ten, but about one magnetic run in fifty ended in another state."}, "notes": ["The moments are spins alone, and a site's is that within a sphere whose radius is about 0.4 of its atom's shortest bond.", "A label such as Y1 counts that element's sites, in the structure's order.", "The polarisation is averaged over about 0.1 eV.", "r²SCAN can give a metal moments that are too large, or that the real one lacks, and can choose the wrong order."], "caution": "Some of these results are doubtful; see the notes after them.", "values": {"magnetic_order": "ferromagnetic", "kind_of_order_is_decided_in_this_method": true, "net_moment_μB_per_formula_unit": 0.5, "magnetisation_T": 0.059, "site_moments_μB": {"Y1": 0.04, "Y2": 0.15}, "spin_polarisation_at_fermi_level_percent": 20, "list_of_orders": [{"order": "parallel spins", "energy_meV_per_magnetic_atom": 0}, {"order": "no moments", "energy_meV_per_magnetic_atom": 25}]}, "structure": {"cell": {"a": 10.651, "b": 4.21, "c": 10.175, "beta": 118.64}, "sites": [["Y", "4i", 0.0018, 0, 0.1739], ["Y", "4i", 0.1845, 0, 0.6078], ["Rh", "4i", 0.2672, 0, 0.1155], ["Ge", "4i", 0.4857, 0, 0.6249], ["Si", "4i", 0.3569, 0, 0.9344]], "relaxed_in": "r²SCAN", "starting_structure": "a calculated one from the Open Quantum Materials Database"}, "ground_state": {"method": "r²SCAN", "program": "dft", "energy_above_hull_meV_per_atom": 24}, "notes_on_the_results": {"notes": ["By their coarse meshes of k-points, the list's energies can be several meV off.", "This is the lowest state found from 14 collinear starts. The list's distances and energies, per magnetic atom, are from rougher runs with fewer k-points, on the structure relaxed from parallel spins. With the two compared states relaxed and with the full k-points, the best other state lies 10.6 meV per magnetic atom higher. Most of the moment lies outside the spheres of the atoms that count as magnetic, so these energies aren't couplings between those atoms' spins. The atoms that count as magnetic here are half of the Y."]}}